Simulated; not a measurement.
{"formula": "MgSb4Se7", "space_group": "C2/m", "property": "Bader charges", "method": {"name": "r²SCAN+rVV10, with Bader's analysis of the density", "program": "our DFT code", "known_error": "In our tests on over 100 crystals, our DFT code's and VASP's mean charges of an element differed by 0.01 e in the median, and by about 0.3 e at most, in perchlorates, where our DFT code's match a calculation with all the electrons."}, "notes": ["Sites are numbered by element in the order of the structure's list, and are given only where an element's atoms differ by 0.05 e or more.", "A Bader charge is not an oxidation state: in a salt it's usually smaller, and in an alloy it also counts how the atoms share the space.", "Our own script averages the atoms' charges, and gives any maximum of the density on a bond between two like atoms of a non-metal or metalloid to those atoms.", "The values leave out spin–orbit coupling.", "The remaining notes are on the crystal's structure and ground state.", "Without spin–orbit coupling, a narrow gap in r²SCAN+rVV10 of a compound of Sb, Te, Hg or Tl can be too wide as well as too narrow.", "With spin–orbit coupling a gap in r²SCAN+rVV10 is usually too narrow, so it needn't be nearer the real one than the gap without."], "structure": {"cell": {"a": 13.326, "b": 4.019, "c": 12.478, "beta": 105.13}, "sites": [["Mg", "2a", 0, 0, 0], ["Sb", "4i", 0.1251, 0, 0.4384], ["Sb", "4i", 0.3304, 0, 0.155], ["Se", "2d", 0, 0.5, 0.5], ["Se", "4i", 0.0262, 0, 0.7974], ["Se", "4i", 0.2599, 0, 0.6401], ["Se", "4i", 0.3503, 0, 0.9516]], "relaxed_in": "r²SCAN+rVV10", "starting_structure": "a calculated one, made by putting other elements into a structure from the Materials Project or the Crystallography Open Database and relaxing it with the learned potential PET-OMat"}, "values": {"mean_charges_e": {"Mg": 1.67, "Sb": 1.04, "Se": -0.83}, "charges_of_unlike_sites_e": {"Se1": -0.77, "Se2": -0.85, "Se3": -0.69, "Se4": -0.99}, "mean_basin_volumes_Å3": {"Mg": 6.2, "Sb": 23.3, "Se": 31.9}}, "ground_state": {"method": "r²SCAN+rVV10", "program": "our DFT code", "energy_above_hull_meV_per_atom": 13, "magnetic_order": "none"}, "run_times": {"this_property": ["Our DFT code, r²SCAN+rVV10 single point with Bader charges (12 atoms, 120 k-points): 17 s on 16 vCPUs (AMD EPYC)."]}}